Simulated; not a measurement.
{"formula": "Ge5Te4S", "space_group": "Imm2", "property": "point defect", "of": {"defect": "S vacancy"}, "method": {"name": "HSE06 supercell at one k-point, with the atoms held where r²SCAN+rVV10 left them after a search in PBEsol, and corrected for its size", "program": "VASP 6.6.1, with our DFT code for the band gap and the permittivities, and pydefect 0.10.1 for the correction", "known_error": "Seven anion vacancies' levels were 0.5 eV from measured ones on average."}, "notes": ["A shallow level's depth isn't the hybrid's own, since the model takes its mass and permittivity from the study in r²SCAN."], "caution": "Some of these results are doubtful; see the notes after them.", "structure": {"cell": {"a": 4.07, "b": 29.217, "c": 4.345}, "sites": [["Ge", "2a", 0, 0, 0], ["Ge", "4d", 0, 0.2, 0.0633], ["Ge", "4d", 0, 0.4055, 0.0676], ["Te", "4d", 0, 0.099, 0.1328], ["Te", "4d", 0, 0.3021, 0.1307], ["S", "2b", 0, 0.5, 0.1501]], "relaxed_in": "r²SCAN+rVV10", "starting_structure": "a calculated one from the Alexandria database"}, "values": {"host_band_gap_eV": 0.55, "stable_charges": [0, -1, -2], "further_charges_may_be_stable": true, "transition_levels": [{"charges": "0/-1", "above_valence_band_eV": 0.0, "below_conduction_band_eV": 0.55, "kind": "shallow acceptor"}, {"charges": "-1/-2", "above_valence_band_eV": 0.0, "below_conduction_band_eV": 0.55, "kind": "shallow acceptor"}]}, "ground_state": {"method": "r²SCAN+rVV10", "program": "our DFT code", "energy_above_hull_meV_per_atom": 73, "magnetic_order": "none"}, "notes_on_the_results": {"notes": ["Charges from +2 to −4 were calculated, in a supercell of 60 atoms whose images lie 9.6 Å apart. There, at one mean-value k-point, away from Γ, VASP relaxed 22 defect structures with PBEsol, and then, with r²SCAN+rVV10, the best at each charge that the defect held. A relaxation stops, often at its first step in the second functional, once it is predicted to gain under 4 meV more in the first or 8 meV in the second, and that gain is counted. One that runs out of steps may have up to 50 meV left. The size correction (after Kumagai and Oba) uses a static permittivity taken as 37 to over 200 by axis. In our DFT code's perturbation theory with r²SCAN a polar vibration is imaginary, at 72i cm⁻¹, perhaps only for want of k-points, and that vibration is taken as real and very soft. That functional gives this crystal a direct gap of only 0.47 eV, so the permittivity is a rough one, from a coarse k-mesh that avoids the points of high symmetry.", "VASP then ran HSE06 on four of the defect's structures and on the perfect cell, with the atoms held. Those are the states that were stable in r²SCAN or might become so, and the hybrid hasn't tested any other charge. The valence-band top is the perfect cell's highest level, moved by r²SCAN's step from its k-point to the true top, and the gap of 0.6 eV is HSE06's by our DFT code. These values leave out spin–orbit coupling, which narrows the ground state's gap by 0.07 eV.", "The study in r²SCAN has these doubts. A charge more negative than −2 would be unusual for this defect, and isn't counted. Whether a charge more negative than −2 is stable isn't known, since that turns on an energy that this method can't give. The hybrid ran only on its structures, so a level beside a charge of −4 isn't settled here either.", "As the Fermi level rises through the gap, the defect's charge seems to go from 0 to −1, then −2, then −4. (0/−1) is shallow: no deeper state of its hole was found, and a hydrogen-like model with a calculated band mass of 0.15 free-electron masses binds it by under 0.01 eV. (−1/−2) is shallow: no deeper state of its hole was found, and a hydrogen-like model with a calculated band mass of 0.15 free-electron masses binds it by under 0.01 eV. (−2/−4) isn't settled, and came out 0.35 eV above the valence-band top and 0.20 eV below the conduction-band bottom. It takes more than one electron at once (negative U), and there the charge −3 lies 0.21 eV higher. No positive state was found to be stable in the gap.", "Counting from the valence-band top, the study from r²SCAN+rVV10's energies, in the same gap, has (0/−1) shallow, under 0.01 eV from the valence-band top by a hydrogen-like model; (−1/−2) shallow, under 0.01 eV from the valence-band top by a hydrogen-like model; (−2/−4) at 0.20 eV. Not all of that study's levels are settled.", "At a charge of −2, one Ge atom nearby moves 3.3 Å, into the empty site, and then has 5 Ge at 2.57 to 3.03 Å. At a charge of −4, one Ge atom nearby moves 2.9 Å, into the empty site, and then has 5 Ge at 2.53 to 2.97 Å.", "In HSE06 some of the charge is in a band at a charge of −1, so that state is left out.", "That near the conduction-band bottom, and at so high a charge, (−2/−4) may not lie in the gap at all, given the error of the correction for the cell's size. At a charge of −4 the defect has more electrons than its kind usually holds. The extra electrons may be trapped on the host's atoms beside it, and no run shows whether they would be lower if trapped far away.", "These further numbers aren't settled. A state at a charge of −1 isn't counted, since some of the charge is in a band. If it is counted, then by HSE06's own states, at −1, −2, −3 and −4, (−1/−2) lies 0.12 eV inside the valence band. The energy of so spread a hole depends on the cell. At its one k-point, the perfect crystal's highest filled level lies 0.25 eV below the valence-band top, and the hole gains up to 0.08 eV by exchange with itself.", "At a charge of −2 and −4 it has in effect become Ge on S's site beside a vacancy of Ge. No barrier to that change was calculated, so a plain vacancy may persist, with other levels. Only the nearest neighbours are listed, so longer bonds may be left out.", "The remaining notes are on the crystal's structure and ground state.", "In r²SCAN+rVV10, a gap as narrow as this crystal's is often half the real one, or less."]}, "run_times": {"this_property": ["Our DFT code, r²SCAN single point, 2 runs (10 atoms): 12 s (49 k-points) and 18 s (192 k-points) on 4 vCPUs (AMD EPYC).", "Our DFT code, r²SCAN single point with band energies (10 atoms, 120 k-points, bands at 128 k-points): 17 s on 16 vCPUs (AMD EPYC).", "Our DFT code, r²SCAN single point with band energies, 3 runs (10 atoms): from 21 s (120 k-points, bands at 48 k-points) to 24 s (120 k-points, bands at 63 k-points) on 4 vCPUs (AMD EPYC), summing to 66 s.", "Our DFT code, HSE06 single point with band energies (10 atoms, 81 k-points, bands at 6 k-points): 4.8 min on 16 vCPUs (AMD EPYC).", "Our DFT code, r²SCAN DFPT permittivity and Born charges with their ground state (10 atoms, 49 k-points): 3.5 min on 16 vCPUs (AMD EPYC).", "Our DFT code, r²SCAN DFPT Γ-point phonons with their ground state (10 atoms, 49 k-points): 18 min on 16 vCPUs (AMD EPYC).", "pydefect, finite-size charge corrections, 27 runs: 2 to 4 s each on 4 vCPUs (AMD EPYC), summing to 84 s.", "Its runs, timed or not, include those on the perfect crystal, and the semilocal search for the defect's structures."]}}